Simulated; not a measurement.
{"material": "Sc₅Sn₃ on 4H-SiC(0001)", "family": "contacts to silicon carbide", "design": {"semiconductor": "4H-SiC", "face": "(0001)", "contact": "Sc5Sn3"}, "name": "Sc₅Sn₃ on 4H-SiC(0001)", "semiconductor": "4H-SiC", "semiconductor_face": "(0001)", "contact": "Sc5Sn3", "contact_structure": "relaxed from COD 8104090", "contact_space_group": "P6_3/mcm", "spin": "none, so any magnetic order is left out", "terminating_element": null, "segregated_element": null, "method": "Periodic cells of alternating semiconductor and contact, each with two interfaces and its own orientation of the contact, which takes the strain. The learned potential PET-MAD chose each cell's endings and arrangement. Our DFT code then relaxed all but the semiconductor's middle in r²SCAN (PAW, 480 eV). A barrier joins r²SCAN's Fermi level to the bulk's HSE06 band edges through the electrostatic potential in that middle, with spin–orbit coupling in the valence edge. It is the named face's, and the interface energy is the mean of that face's and the opposite one's. The interface energy is against the bulk semiconductor and the strained contact, whose strain energy is the learned potential's, at the chemical potentials given, which are in the middle of any range that is left free, and against the pure element for any added atoms. That with no reservoir has each cell at the potentials that favour it least, of those that the two crystals allow. A relaxation has settled once its forces are under 0.12 eV/Å and the next step promises under 0.03 eV, or once they are under 0.35 eV/Å and two steps have gained under 0.03 eV.", "check_against_measurements": {"summary": "This method failed its comparison with measurements on such contacts. Against 8 published barriers of cleanly laid or reacted contacts on bare 6H-SiC, it was 0.39 eV off (root mean square), and 0.18 eV too high on average. Seven more, on oxygen-covered 3C-SiC, were 0.71 eV too low. Over all 15, the difference between two contacts was 0.51 eV off, which is worse than the 0.41 eV of predicting none, and had the right sign in only 12 of 23 pairs that differ by 0.2 eV or more. Most compounds, and interface energies, are unchecked. The calculated gaps are 0.11 to 0.14 eV under the measured ones in Hara's thesis (Kyoto University). So these values are this method's, and aren't known to be a real contact's.", "properties": {}}, "notes": ["with one cell, the barrier is that of the arrangement found, and another search could give a different one", "on this polar face the barrier is rough, as the potential's slope in the semiconductor's middle is followed in a straight line to the face", "every interface is clean and at 0 K; the search lets the outer 3 to 4 Å of each crystal mix, which for a reactive metal can take up most or all of the contact, as that may be only 11 Å thick", "the search is short and can miss the lowest arrangement, and the barriers have no image lowering or band bending", "the k-mesh is shifted to leave out the zone's centre, so states at a band's very edge aren't sampled; a negative barrier means that the Fermi level lies in the band, and its size is rough", "VASP supplied the band edges' small steps from the k-mesh to the true extrema, and the spin–orbit shift", "the search could add or remove outer atoms, so the element that meets the contact needn't be the one that usually ends this face"], "electron_barrier_eV": 1.2, "hole_barrier_eV": 1.93, "hse06_band_gap_eV": 3.14, "interface_energy_J_per_m2": 1.88, "interface_energy_with_no_reservoir_J_per_m2": 2.05, "values_are": "means over the cells", "cells_without_a_result": 0, "barrier_standard_error_eV": 0.27, "barrier_standard_error_is": "from the 0.27 eV by which such a contact's cells usually scatter", "chemical_potentials_against_the_elements_eV": {"Si": -0.36, "C": -0.36, "Sc": -0.66, "Sn": -1.1}, "cells": [{"contact_face": "(0001)", "contact_strains_percent": [-3.4, -3.4], "area_angstrom2": 57.4, "formula": "C63Sc23Si64Sn13", "electron_barrier_eV": 1.2, "hole_barrier_eV": 1.93, "interface_energy_J_per_m2": 1.88, "rough_electron_barrier_at_the_opposite_face_eV": 1.18, "k_mesh": [4, 4, 1], "largest_force_eV_per_angstrom": 0.104, "relaxation_settled": true, "thickest_mixed_layer_angstrom": 0.1, "contact_atoms": 36, "contact_atoms_over_3.6_angstrom_from_the_semiconductors": 22, "structure_from_the_learned_potential": {"lattice_angstrom": [[-1.538, 7.991, 0.0], [-6.152, -5.327, 0.0], [-1.715, -1.766, 38.029]], "species": ["Sn", "Sn", "Sc", "Sc", "Sc", "Sn", "Sn", "Sn", "Sc", "Sc", "Sc", "Sc", "Sc", "C", "C", "C", "C", "C", "C", "C", "Si", "Si", "Si", "Si", "Si", "Si", "Si", "C", "C", "C", "C", "C", "C", "C", "Si", "Si", "Si", "Si", "Si", "Si", "Si", "C", "C", "C", "C", "C", "C", "C", "Si", "Si", "Si", "Si", "Si", "Si", "Si", "C", "C", "C", "C", "C", "C", "C", "Si", "Si", "Si", "Si", "Si", "Si", "Si", "C", "C", "C", "C", "C", "C", "C", "Si", "Si", "Si", "Si", "Si", "Si", "Si", "C", "C", "C", "C", "C", "C", "C", "Si", "Si", "Si", "Si", "Si", "Si", "Si", "C", "C", "C", "C", "C", "C", "C", "Si", "Si", "Si", "Si", "Si", "Si", "Si", "C", "C", "C", "C", "C", "C", "C", "Si", "Si", "Si", "Si", "Si", "Si", "Si", "C", "C", "C", "C", "C", "C", "C", "Si", "Si", "Si", "Si", "Si", "Si", "Si", "Sc", "Sc", "Sc", "Sn", "Si", "Sn", "Sc", "Sc", "Sc", "Sn", "Sn", "Sc", "Sc", "Sn", "Sc", "Sc", "Sn", "Sn", "Sn", "Sc", "Sc", "Sc", "Sc", "Sc"], "cartesian_positions_angstrom": [[-3.218, 3.544, -16.89], [-5.35, -2.429, -17.194], [-2.941, 1.691, -14.732], [-5.813, -2.889, -14.599], [-1.721, 4.87, -14.789], [-4.585, 4.312, -14.313], [-0.798, -0.287, -14.43], [-5.183, 0.129, -13.977], [-3.07, -1.381, -12.322], [-6.179, 3.498, -12.05], [-6.202, -1.724, -11.902], [-3.035, 3.483, -11.957], [-1.484, 6.209, -11.913], [-4.632, -2.658, -10.478], [-3.088, 5.352, -10.471], [-4.605, 2.709, -10.446], [-7.629, 2.63, -10.418], [-1.56, 2.678, -10.4], [-3.074, -0.041, -10.418], [-6.184, -0.02, -10.363], [-3.086, 1.714, -9.814], [-6.194, -3.59, -9.779], [-4.63, 4.487, -9.768], [-4.604, -0.865, -9.765], [-1.541, -0.851, -9.775], [-6.08, 1.756, -9.736], [-1.564, 4.441, -9.678], [-3.082, 1.771, -7.902], [-6.15, -3.554, -7.89], [-4.616, 4.448, -7.882], [-1.526, -0.893, -7.883], [-4.618, -0.9, -7.873], [-6.137, 1.775, -7.859], [-1.555, 4.441, -7.826], [-1.543, 0.886, -7.252], [-6.15, 3.554, -7.244], [-3.072, -1.772, -7.242], [-3.09, 3.539, -7.239], [-6.151, -1.782, -7.237], [-4.604, 0.879, -7.235], [-1.534, 6.223, -7.227], [-1.538, 0.888, -5.36], [-3.082, 3.548, -5.351], [-6.15, -1.779, -5.351], [-1.535, 6.219, -5.345], [-3.073, -1.776, -5.353], [-4.611, 0.884, -5.348], [-6.152, 3.553, -5.356], [-6.152, -3.554, -4.723], [-1.539, 4.438, -4.724], [-4.612, -0.891, -4.721], [-6.148, 1.777, -4.721], [-1.538, -0.887, -4.722], [-3.076, 1.773, -4.721], [-4.615, 4.44, -4.722], [-6.152, -3.552, -2.836], [-1.538, 4.44, -2.836], [-4.614, -0.888, -2.836], [-6.152, 1.776, -2.836], [-1.538, -0.888, -2.836], [-3.076, 1.776, -2.836], [-4.614, 4.44, -2.836], [-4.614, -2.664, -2.205], [-6.152, 0.0, -2.205], [-3.076, 0.0, -2.205], [-4.614, 2.664, -2.205], [0.0, 0.0, -2.205], [-1.538, 2.664, -2.205], [-3.076, 5.327, -2.205], [-4.614, -2.664, -0.312], [-6.152, 0.0, -0.312], [-3.076, 0.0, -0.312], [-4.614, 2.664, -0.312], [0.0, 0.0, -0.312], [-1.538, 2.664, -0.312], [-3.076, 5.327, -0.312], [-6.152, -3.552, 0.312], [-1.538, 4.44, 0.312], [-4.614, -0.888, 0.312], [-6.152, 1.776, 0.312], [-1.538, -0.888, 0.312], [-3.076, 1.776, 0.312], [-4.614, 4.44, 0.312], [-6.152, -3.552, 2.199], [-1.538, 4.44, 2.199], [-4.614, -0.888, 2.199], [-6.152, 1.776, 2.199], [-1.538, -0.888, 2.199], [-3.076, 1.776, 2.199], [-4.614, 4.44, 2.199], [-1.538, 0.888, 2.83], [-3.076, 3.552, 2.83], [-6.152, -1.776, 2.83], [-1.538, 6.215, 2.83], [-3.076, -1.776, 2.83], [-4.614, 0.888, 2.83], [-6.152, 3.552, 2.83], [-1.539, 0.896, 4.734], [-3.079, 3.549, 4.735], [-6.146, -1.772, 4.728], [-1.537, 6.218, 4.73], [-3.075, -1.78, 4.729], [-4.607, 0.888, 4.736], [-6.157, 3.556, 4.728], [-6.154, -3.541, 5.352], [-1.536, 4.435, 5.335], [-4.604, -0.889, 5.351], [-6.146, 1.781, 5.336], [-1.542, -0.883, 5.336], [-3.075, 1.778, 5.367], [-4.621, 4.434, 5.349], [-1.535, 4.431, 7.223], [-1.544, -0.881, 7.223], [-6.145, 1.785, 7.225], [-4.625, 4.429, 7.255], [-6.158, -3.539, 7.256], [-4.598, -0.887, 7.258], [-3.073, 1.78, 7.293], [-3.072, 5.329, 7.816], [-6.154, 0.007, 7.822], [-7.691, 2.664, 7.834], [-4.62, -2.664, 7.884], [-3.061, 0.002, 7.9], [-4.622, 2.656, 7.899], [-1.535, 2.675, 7.908], [-3.062, 5.333, 9.68], [-6.163, 0.017, 9.689], [-1.544, 7.978, 9.703], [-4.625, -2.666, 9.816], [-3.061, 0.0, 9.856], [-4.629, 2.654, 9.857], [-1.53, 2.675, 9.862], [-4.587, 4.469, 10.341], [-4.649, -0.87, 10.35], [-1.53, 4.492, 10.373], [-1.493, -0.926, 10.386], [-6.211, 1.753, 10.397], [-6.147, -3.611, 10.445], [-3.073, 1.787, 10.51], [-4.901, 2.501, 12.654], [-1.569, 2.981, 12.702], [-2.643, -0.004, 12.7], [-3.672, 5.005, 12.767], [-6.128, -4.43, 12.754], [-5.452, -0.35, 12.787], [-1.497, 6.418, 13.921], [-4.632, -2.697, 14.178], [-1.231, 1.234, 15.613], [-6.755, -1.33, 15.694], [-2.39, -1.341, 15.683], [-4.469, 0.57, 15.588], [-3.418, 3.726, 15.643], [-6.121, 2.855, 15.694], [-1.551, 6.089, 17.395], [-4.519, -2.366, 17.414], [-6.055, -4.547, 18.343], [-3.736, 5.131, 19.166], [-5.648, -0.389, 19.314], [-2.723, -0.011, 18.781], [-4.829, 2.442, 18.361], [-1.798, 3.055, 18.982], [-4.327, -3.275, 21.244], [-1.794, 6.164, 21.348]]}, "structure_relaxed_in_r2scan": {"lattice_angstrom": [[-1.538, 7.991, 0.0], [-6.152, -5.327, 0.0], [-2.179, -1.308, 37.869]], "species": ["Sn", "Sn", "Sc", "Sc", "Sc", "Sn", "Sn", "Sn", "Sc", "Sc", "Sc", "Sc", "Sc", "C", "C", "C", "C", "C", "C", "C", "Si", "Si", "Si", "Si", "Si", "Si", "Si", "C", "C", "C", "C", "C", "C", "C", "Si", "Si", "Si", "Si", "Si", "Si", "Si", "C", "C", "C", "C", "C", "C", "C", "Si", "Si", "Si", "Si", "Si", "Si", "Si", "C", "C", "C", "C", "C", "C", "C", "Si", "Si", "Si", "Si", "Si", "Si", "Si", "C", "C", "C", "C", "C", "C", "C", "Si", "Si", "Si", "Si", "Si", "Si", "Si", "C", "C", "C", "C", "C", "C", "C", "Si", "Si", "Si", "Si", "Si", "Si", "Si", "C", "C", "C", "C", "C", "C", "C", "Si", "Si", "Si", "Si", "Si", "Si", "Si", "C", "C", "C", "C", "C", "C", "C", "Si", "Si", "Si", "Si", "Si", "Si", "Si", "C", "C", "C", "C", "C", "C", "C", "Si", "Si", "Si", "Si", "Si", "Si", "Si", "Sc", "Sc", "Sc", "Sn", "Si", "Sn", "Sc", "Sc", "Sc", "Sn", "Sn", "Sc", "Sc", "Sn", "Sc", "Sc", "Sn", "Sn", "Sn", "Sc", "Sc", "Sc", "Sc", "Sc"], "cartesian_positions_angstrom": [[-1.246, 3.836, -16.991], [-4.827, -3.24, -17.093], [-2.933, 1.868, -15.29], [-5.788, -2.546, -14.637], [-1.88, 5.047, -14.503], [-4.621, 4.244, -14.513], [-0.871, -0.067, -14.315], [-5.132, 0.433, -13.816], [-3.104, -1.49, -12.378], [-6.254, 3.544, -12.132], [-6.204, -1.674, -11.9], [-3.062, 3.336, -12.053], [-1.52, 6.227, -11.827], [-4.636, -2.664, -10.478], [-3.098, 5.337, -10.437], [-4.624, 2.704, -10.453], [-7.652, 2.642, -10.411], [-1.562, 2.672, -10.418], [-3.089, -0.048, -10.42], [-6.193, -0.017, -10.334], [-3.098, 1.707, -9.827], [-6.198, -3.583, -9.78], [-4.634, 4.464, -9.789], [-4.603, -0.866, -9.762], [-1.576, -0.859, -9.77], [-6.091, 1.773, -9.738], [-1.584, 4.427, -9.69], [-3.092, 1.77, -7.904], [-6.161, -3.551, -7.888], [-4.628, 4.447, -7.885], [-1.536, -0.89, -7.874], [-4.627, -0.901, -7.868], [-6.148, 1.776, -7.857], [-1.565, 4.436, -7.831], [-1.552, 0.888, -7.256], [-6.158, 3.556, -7.246], [-3.081, -1.776, -7.244], [-3.104, 3.539, -7.244], [-6.16, -1.781, -7.239], [-4.615, 0.88, -7.241], [-1.544, 6.222, -7.234], [-1.544, 0.89, -5.356], [-3.089, 3.546, -5.349], [-6.159, -1.779, -5.347], [-1.541, 6.216, -5.344], [-3.078, -1.777, -5.349], [-4.616, 0.884, -5.347], [-6.158, 3.554, -5.351], [-6.158, -3.553, -4.724], [-1.546, 4.437, -4.726], [-4.617, -0.891, -4.724], [-6.154, 1.776, -4.724], [-1.542, -0.887, -4.725], [-3.081, 1.774, -4.723], [-4.62, 4.439, -4.724], [-6.152, -3.552, -2.836], [-1.538, 4.44, -2.836], [-4.614, -0.888, -2.836], [-6.152, 1.776, -2.836], [-1.538, -0.888, -2.836], [-3.076, 1.776, -2.836], [-4.614, 4.44, -2.836], [-4.614, -2.664, -2.205], [-6.152, 0.0, -2.205], [-3.076, 0.0, -2.205], [-4.614, 2.664, -2.205], [0.0, 0.0, -2.205], [-1.538, 2.664, -2.205], [-3.076, 5.327, -2.205], [-4.614, -2.664, -0.312], [-6.152, 0.0, -0.312], [-3.076, 0.0, -0.312], [-4.614, 2.664, -0.312], [0.0, 0.0, -0.312], [-1.538, 2.664, -0.312], [-3.076, 5.327, -0.312], [-6.152, -3.552, 0.312], [-1.538, 4.44, 0.312], [-4.614, -0.888, 0.312], [-6.152, 1.776, 0.312], [-1.538, -0.888, 0.312], [-3.076, 1.776, 0.312], [-4.614, 4.44, 0.312], [-6.152, -3.552, 2.199], [-1.538, 4.44, 2.199], [-4.614, -0.888, 2.199], [-6.152, 1.776, 2.199], [-1.538, -0.888, 2.199], [-3.076, 1.776, 2.199], [-4.614, 4.44, 2.199], [-1.538, 0.888, 2.83], [-3.076, 3.552, 2.83], [-6.152, -1.776, 2.83], [-1.538, 6.215, 2.83], [-3.076, -1.776, 2.83], [-4.614, 0.888, 2.83], [-6.152, 3.552, 2.83], [-1.536, 0.892, 4.729], [-3.076, 3.547, 4.728], [-6.144, -1.774, 4.723], [-1.533, 6.214, 4.724], [-3.071, -1.781, 4.724], [-4.605, 0.886, 4.729], [-6.152, 3.553, 4.723], [-6.149, -3.546, 5.352], [-1.534, 4.433, 5.341], [-4.601, -0.891, 5.354], [-6.143, 1.778, 5.342], [-1.536, -0.886, 5.342], [-3.072, 1.776, 5.367], [-4.615, 4.433, 5.354], [-1.53, 4.43, 7.22], [-1.532, -0.887, 7.221], [-6.139, 1.779, 7.222], [-4.613, 4.429, 7.253], [-6.148, -3.544, 7.247], [-4.594, -0.891, 7.251], [-3.068, 1.776, 7.281], [-3.06, 5.328, 7.84], [-6.149, 0.002, 7.835], [-7.682, 2.659, 7.844], [-4.609, -2.668, 7.887], [-3.05, -0.005, 7.895], [-4.616, 2.653, 7.903], [-1.526, 2.672, 7.903], [-3.047, 5.326, 9.701], [-6.147, 0.005, 9.692], [-1.53, 7.979, 9.707], [-4.607, -2.672, 9.816], [-3.042, -0.01, 9.829], [-4.62, 2.653, 9.853], [-1.513, 2.67, 9.84], [-4.563, 4.466, 10.362], [-4.631, -0.868, 10.349], [-1.515, 4.501, 10.419], [-1.462, -0.928, 10.432], [-6.215, 1.732, 10.425], [-6.136, -3.616, 10.431], [-3.055, 1.776, 10.492], [-4.897, 2.501, 12.662], [-1.575, 3.068, 12.724], [-2.597, -0.009, 12.748], [-3.817, 5.016, 12.852], [-6.126, -4.332, 12.775], [-5.351, -0.419, 12.809], [-1.491, 6.426, 13.601], [-4.648, -2.7, 14.308], [-1.223, 1.232, 15.497], [-6.816, -1.292, 15.656], [-2.357, -1.361, 15.816], [-4.449, 0.565, 15.509], [-3.474, 3.742, 15.648], [-6.174, 2.767, 15.685], [-1.458, 6.055, 17.463], [-4.694, -2.169, 17.475], [-6.074, -4.529, 18.233], [-3.798, 5.058, 18.947], [-5.736, -0.353, 19.7], [-2.782, 0.006, 18.757], [-4.963, 2.356, 18.467], [-1.641, 3.034, 18.607], [-4.526, -2.811, 21.108], [-2.213, 5.812, 21.525]]}}], "notes_on_the_results": {"notes": ["the search could add or remove atoms at the chemical potentials given, as if from a reservoir, and the interface energy includes what that gained; had the two crystals been their only source, with pure elements left over, the same cells would give 2.05 J/m², or less if those elements reacted in turn"]}, "run_times": ["structure search with the learned potential PET-MAD (163 atoms): 661 s on 16 vCPUs (AMD EPYC).", "r²SCAN relaxation in our DFT code (163 atoms): 196 s on 16 vCPUs (AMD EPYC).", "r²SCAN single point in our DFT code (163 atoms): 358 s on 16 vCPUs (AMD EPYC)."]}